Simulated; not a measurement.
{"defect": "a dangling bond on Si, backed by three Si (a centre of the Pb family)", "passivant": "N in place of the Si", "place": "0.8 Å into the Si from interface 2, Si(110) under SiO₂", "stack": "SiO₂ on Si(110)", "series": ["one dangling bond's passivants (at H124, a dangling bond on Si, backed by three Si (a centre of the Pb family)) in a stack of SiO₂ on Si(110), by the passivant", "N in place of the X (X is the site's own atom), at the dangling bond that H124 leaves in a stack of SiO₂ on Si(110), and in stacks of the same bonding, by the channel's share of Ge"], "model": "The clean cell has 231 atoms and is 10.9 × 11.5 Å in the plane. It repeats 19 Å of Si and 12 Å of amorphous SiO₂, with no vacuum. In the plane the Si has r²SCAN's lattice constant (a = 5.444 Å). The film is one small, fully bonded network of about 2.3 g/cm³, which stands in for the glass. The channel's atoms with one, two and three bonds to O number 10, 1 and 0 at interface 1, and 10, 0 and 0 at interface 2. The cell is one of 48 networks that were annealed by switching bonds under a model of springs, with six H atoms on chosen sorts of site. The learned potential PET-MAD relaxed the lowest, and r²SCAN chose among eight for a low energy, a clean gap, a small field in the channel and a usual density. The cell was aged until 47 anneals and pushes with PET-MAD proposed nothing that r²SCAN put 0.01 eV lower. r²SCAN then relaxed its atoms and its period. A real interface has many local structures, and this is only one.", "method": "Plane-wave PAW DFT in our DFT code, with waves that fade out about a cutoff of 510 eV and end at 561, the one k-point (¼, ¼, ¼) and 0.01 eV of Gaussian smearing. The meta-GGA r²SCAN and the screened hybrid HSE06 each relaxed all the atoms, at a fixed lattice. The learned potential PET-MAD, which knows no charge, relaxed 10 starts of the bare defect and 17 with the passivant, and proposed their forms. Rough neutral single points, and then the relaxed states' orbitals, suggested which charges could be stable with the Fermi level between about -1.6 and 2.7 eV on HSE06's scale below. No charge past ±4 was tried, nor past ±2 in a cell that differs from the clean one only by an O atom or an added H. r²SCAN relaxed the likeliest forms, and any that were built by rule, with the charge +1, 0 or −1 when bare and +1, 0, −1 or −2 with the passivant. HSE06 relaxed the lowest of them, and further starts. Each charge's lowest state was then solved again with a free spin and a search for lower electronic states. A charge counts only if it stays at the defect, and its periodic images are removed by this study's own solution of Komsa and Pasquarello's model for layered dielectrics. The single points are only of the charges that HSE06 holds. So small a cell can't show a shallow level. A layer's band edges are calculated apart, in the same functional on a k-mesh, and lined up by the potential at its inner atoms. They are the bulk material's, and lack a thin layer's confinement, though a monolayer's are those of the lone sheet. A crystal's have r²SCAN's shift from spin–orbit coupling, which nothing else has, and a glass's lie in the tails of its bands. No energy has vibrations or temperature.", "known_errors": "Against 10 measured activation energies of H₂'s reaction with dangling bonds and of the H's loss, with zero-point terms, HSE06 was 0.35 eV off on average (16% of their size). That missed our marks, but beat predicting no change between like cases. The others' mean misses were: HISS 0.36 eV (17%), r²SCAN 0.39 eV (18%). At the Si and Ge of a channel, its barriers counted from H₂ in the gas were on average 0.33 eV too low (21%), and its energies to free an H atom 0.48 eV too high (18%). Some of the measured barriers count from H₂ dissolved in the oxide, which could move that first error by 0.1 eV (6%) either way. Those are all in Si, SiGe, SiC or SiO₂, and no other material's, passivant's or step's energy was checked. r²SCAN's anharmonic X–H stretches were on average 2.6% from 12 measured ones, some of them on free surfaces. That failed our check, as it did no better between like cases than predicting no change. Against 10 measured levels of dangling bonds at Si and SiC under SiO₂, HSE06 was 0.58 eV off on average (28% of the gap). That failed our check, as it did no better between like cases than predicting no change. On Si its +1/0 levels were on average 0.31 eV too low (28%), and its 0/−1 levels 0.13 eV too high (12%). On SiC those of a C adatom over a second-layer C, which may not be the measured centre, were 2.01 eV too high (62%). Against 46 measured levels of main-group defects in bulk crystals, placed in the middle of such stacks' channels, HSE06 gave a value for 43, and was 0.13 eV off on average (7% of the gap). That missed our marks, but beat predicting no change between like cases. Against 24 measured levels of transition metals placed likewise, HSE06 was 0.18 eV off on average (13% of the gap). That passed our check. Against 9 measured levels in insulators, which are less surely assigned, HSE06 gave a value for 7, and was 0.54 eV off on average (8% of the insulator's calculated gap), mostly too low. That missed our marks, but beat predicting no change between like cases. Against 36 measured valence offsets at insulators, HSE06 was 0.73 eV off on average (36% of their size), mostly too low. That missed our marks, but beat predicting no change between like cases. HSE06's isotropic hyperfine couplings were a median of 22% from 9 measured ones. That missed our marks, but beat predicting no change between like cases. This stack's HSE06 barrier for holes from Si into amorphous SiO₂, as a mean over its interfaces, is 0.91 eV (20%) under the median of 4 laboratories' measurements. This stack's HSE06 barrier for electrons from the valence edge of Si into amorphous SiO₂, as a mean over its interfaces, is 0.33 eV (8%) under the median of 2 laboratories' measurements. A 4×4 k-mesh moved r²SCAN's formation energies of seven defects by up to 0.03 eV (about 1%) in a stack on Si that is 12 Å wide, and a Si vacancy's by 0.18 eV (about 5%) in one of 11 Å. The search for forms had one round unless the method says two, and it can miss a lower one, above all in a glass. After one round, a harder search put some charge over 0.1 eV lower in r²SCAN in 18 of 70 random defects, by 0.55 eV on average (19% of those formation energies) and up to 1.3. After two, a third round did so in 8 of 50 others, by 0.47 eV on average (23% of those formation energies) and up to 1.0. A state with fewer than two unpaired electrons had our DFT code's light search for lower electronic states, and its standard one lowered none of 180 such states. In 139 defects, VASP's r²SCAN levels on the same structures differed by 0.02 eV on average (0.8% of the first layer's HSE06 gap). In 73 cases drawn at random, a wider search from another seed found a passivated form over 0.1 eV lower in r²SCAN for 21, by up to 3.44 eV (74% of its binding energy). In 69 cases, VASP's r²SCAN binding energy on the same structures differed by 0.03 eV on average (0.5%).", "notes": ["Bare: At a level outside the gap of Si, one of the two charges would in time give its carrier to those bands. It stays at the defect here, since this thin cell's gap is wider or its own atoms hold it.", "With the passivant: None of the other charges that were tried gave HSE06 a deep level in that range. This cell can't show a shallow level."], "conventions": "Edges, levels and orbitals count from each functional's own valence edge of Si, where that layer comes nearest to the bare defect. A built-in field makes that edge vary with depth, which moves any energy that changes the charge. A binding energy is what it takes to remove the passivant, and a reaction energy is negative where passivation gives energy off. A solid element has its r²SCAN structure, a dense k-mesh, and no spin unless it's Cr, Mn, Fe, Co or Ni. An energy at an edge or at mid-gap has the Fermi level there in Si, and each defect in its lowest held charge. Atoms keep their numbers in the clean stack, added ones follow those, and z runs across the layers. Each near atom is at its periodic image nearest the defect, so a bond may cross the cell's edge. An IAO charge is an atom's charge in our DFT code's intrinsic atomic orbitals.", "band_edges_eV": {"HSE06": {"Si": {"valence": 0.0, "conduction": 1.13}, "amorphous SiO₂": {"valence": -3.6, "conduction": 3.87}}, "HISS": {"Si": {"valence": 0.0, "conduction": 1.41}, "amorphous SiO₂": {"valence": -4.09, "conduction": 4.45}}, "TASK": {"Si": {"valence": 0.0, "conduction": 1.0}, "amorphous SiO₂": {"valence": -3.38, "conduction": 5.11}}, "r²SCAN": {"Si": {"valence": 0.0, "conduction": 0.76}, "amorphous SiO₂": {"valence": -3.02, "conduction": 3.34}}, "G₀W₀ from HSE06, in the bulk crystal, on HSE06's scale, with no like correction to the defect's levels": {"known_error": "G₀W₀'s edges aren't shown to be better than the hybrids'. It has no vertex terms or vibrations, its gap of Si is 1.41 eV, or 26% over the 1.12 measured at room temperature, and a start from r²SCAN made seven crystals' gaps 6 to 15% narrower.", "Si": {"valence": -0.55, "conduction": 0.86}}}, "reaction_energy_at_mid-gap_eV": {"exchanging atoms with N₂ molecules and Si": {"HSE06": -1.46, "HISS": -1.51, "r²SCAN": -1.49}}, "effect on the gap of Si": {"bare, it has a deep level in the gap; with the passivant, it is neutral across the gap": ["HSE06", "HISS"], "bare, it is neutral across the gap; with the passivant, it is neutral across the gap": ["r²SCAN"]}, "lowest_held_charges_as_the_Fermi_level_rises_through_that_gap": {"bare": {"HSE06": ["+1", "0"], "HISS": ["+1", "0"], "TASK": ["0"], "r²SCAN": ["0"]}, "passivated": {"HSE06": ["0"], "HISS": ["0"], "r²SCAN": ["0"]}}, "charge_transition_levels_eV": {"bare": {"+1/0": {"HSE06": 0.16, "HISS": 0.25, "TASK": -0.07, "r²SCAN": -0.06}, "0/−1": {"HSE06": 1.14, "HISS": 1.47, "TASK": 1.03, "r²SCAN": 0.89}}, "passivated": "No deep level was found."}, "agreement_of_the_functionals": {"all_give_the_reaction_with_the_elements_one_sign": true, "all_give_one_effect_on_the_gap": false}, "bare_at_mid-gap_in_HSE06": [{"charge": "0", "net_spin_moment_mu_B": 1, "atoms": [{"atom": "Si8", "bonds_angstrom": {"Si19": 2.329, "Si4": 2.33, "Si9": 2.338}, "bond_angles_degrees": [109.4, 110.2, 116.4], "iao_charge": -0.09, "iao_charge_in_the_clean_stack": 0.01}], "largest_move_of_a_host_atom_angstrom": {"within 5 Å": 0.06, "beyond": 0.05}, "hirshfeld_spins": {"Si8": 0.56}, "hyperfine_couplings_MHz": [{"atom": "Si8", "isotope": "Si-29", "isotropic": -291.7, "principal_values": [-431.9, -222.4, -220.9]}, {"atom": "Si17", "isotope": "Si-29", "isotropic": -35.1, "principal_values": [-44.0, -31.2, -30.1]}, {"atom": "Si13", "isotope": "Si-29", "isotropic": -32.0, "principal_values": [-40.3, -28.6, -27.0]}, {"atom": "Si19", "isotope": "Si-29", "isotropic": 12.8, "principal_values": [11.4, 12.4, 14.5]}], "localised_orbitals": [{"eV": -0.03, "spin": "up", "filling": 1.0, "share_on_the_near_atoms": 0.67, "largest_shares": {"Si8": 0.33}}, {"eV": 1.42, "spin": "down", "filling": 0.0, "share_on_the_near_atoms": 0.63, "largest_shares": {"Si8": 0.32}}], "included_correction_for_periodic_images_eV": 0.0}], "passivated_in_HSE06": [{"charge": "0", "net_spin_moment_mu_B": 0, "atoms": [{"atom": "N232", "bonds_angstrom": {"Si19": 1.813, "Si4": 1.816, "Si9": 1.82}, "bond_angles_degrees": [115.9, 116.7, 122.2], "iao_charge": -1.01}], "new_bonds_angstrom": {"Si4–N232": 1.82, "Si9–N232": 1.82, "Si19–N232": 1.81}, "largest_move_of_a_host_atom_angstrom": {"within 5 Å": 0.68, "beyond": 0.49}, "included_correction_for_periodic_images_eV": 0.0, "near_atoms_angstrom": {"N232": [0.0, 0.0, 0.0], "Si19": [1.23, 0.02, 1.34], "Si4": [-0.78, 1.59, -0.41], "Si9": [-0.83, -1.59, -0.3], "O216": [-1.31, 1.61, -1.96], "O184": [-1.57, -1.68, -1.75], "Si13": [-2.47, 1.91, 1.29], "Si35": [0.1, 0.02, 3.38], "Si17": [-2.49, -1.87, 1.39], "Si15": [2.72, 1.88, 1.5], "Si20": [2.75, -1.83, 1.52], "Si7": [0.38, -3.7, -0.48], "Si3": [0.41, 3.75, -0.42], "O200": [3.16, -1.66, -1.63], "O192": [-1.06, -0.22, -3.81], "O219": [3.2, 1.67, -1.74], "Si25": [-1.24, 1.95, 3.33]}}], "charges_tried_and_not_held_with_the_passivant": {"HSE06": {"+1": "a hole lay in the stack's own filled states, wholly or in part"}, "r²SCAN": {"+1": "a hole lay in the stack's own filled states, wholly or in part", "−1": "an electron lay in the stack's own empty states, wholly or in part", "−2": "an electron lay in the stack's own empty states, wholly or in part"}}, "run_times": ["r²SCAN relaxation in our DFT code, 4 runs (230 to 231 atoms): 48 to 125 s each on 16 vCPUs (AMD EPYC).", "search of the defect's forms with the learned potential PET-MAD, 2 runs (230 atoms): 187 to 243 s each on 16 vCPUs (AMD EPYC).", "r²SCAN single point with a search for lower states in our DFT code, 4 runs (230 to 231 atoms): 91 to 137 s each on 16 vCPUs (AMD EPYC).", "r²SCAN rough single points on the proposed forms in our DFT code, 3 runs (230 atoms): 26 to 68 s each on 16 vCPUs (AMD EPYC, Intel Xeon).", "HSE06 relaxation in our DFT code, 4 runs (230 to 231 atoms): 167 to 400 s each on 16 vCPUs (AMD EPYC).", "HSE06 single point with a search for lower states in our DFT code, 2 runs (230 to 231 atoms): 29 to 36 s each on one H100.", "HSE06 single point with a search for lower states in our DFT code, 3 runs (230 atoms): 28 to 34 s each on one H200.", "HISS single point with a search for lower states in our DFT code, 3 runs (230 atoms): 44 to 73 s each on one H200.", "HISS single point with a search for lower states in our DFT code, 2 runs (230 to 231 atoms): 44 to 59 s each on one H100.", "TASK single point with a search for lower states in our DFT code, 4 runs (230 to 231 atoms): 85 to 181 s each on 16 vCPUs (AMD EPYC).", "r²SCAN relaxation in our DFT code, 11 runs (230 to 231 atoms): 11 to 20 s each on one H100.", "r²SCAN single point with a search for lower states in our DFT code, 2 runs (230 atoms): 11 to 27 s each on one H100.", "HSE06 relaxation in our DFT code, 2 runs (230 atoms): 13 to 22 s each on one H100."]}